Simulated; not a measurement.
{"formula": "KMnHfS3", "space_group": "Cmcm", "property": "band gap", "method": {"name": "HSE06, without phonons or spin–orbit coupling", "program": "dft", "known_error": "In our tests HSE06 and r²SCAN disagreed on which magnets are half-metals, as on Co₂MnSi and Co₂FeSi, and we have no test of one spin's gap against measurement."}, "notes": ["HSE06 exaggerates a metal's splitting of the spins, and can make a half-metal of one that really has no such gap, or no moments.", "The calculation keeps the crystal's symmetry, so it could miss a gap that needs orbitals or charges to order, or atoms to pair.", "The remaining notes are on the crystal's structure and ground state.", "Without a U, r²SCAN can turn an insulating sulfide or selenide with moments into a metal, as r²SCAN did GaV₄S₈ in our tests, though most such metals had no gap in HSE06 either.", "r²SCAN can give a metal moments that are too large, or that the real one lacks, and can choose the wrong order."], "caution": "The crystal's structure or ground state is in some doubt; see the notes after the results.", "structure": {"cell": {"a": 3.779, "b": 14.263, "c": 9.858}, "sites": [["K", "4c", 0, 0.2602, 0.25], ["Mn", "4c", 0, 0.5394, 0.25], ["Hf", "4a", 0, 0, 0], ["S", "4c", 0, 0.9397, 0.25], ["S", "8f", 0, 0.3785, 0.5473]], "relaxed_in": "r²SCAN", "starting_structure": "a calculated one from the Open Quantum Materials Database"}, "values": {"band_gap_eV": 0.0, "gap_of_one_spin_eV": 2.07}, "ground_state": {"method": "r²SCAN", "program": "dft", "energy_above_hull_meV_per_atom": 34, "band_gap_eV": 0.0, "band_gap_with_spin_orbit_eV": 0.0, "magnetic_order": "ferromagnetic", "kind_of_order_is_decided_in_this_method": false}, "notes_on_the_results": {"notes": ["It is a half-metal in HSE06: the majority spin has a gap of 2.07 eV, with the Fermi level about 1.7 eV above the gap's lower edge.", "In r²SCAN it is a half-metal too.", "The remaining notes are on the crystal's structure and ground state.", "The magnetic order is undecided, since the lowest states are too close to rank with confidence."]}, "run_times": {"this_property": ["HSE06 single point with band energies (12 atoms, 81 k-points, bands at 11 k-points, spin-polarised): 2.4 min on 16 vCPUs (Intel Xeon).", "HSE06 single point with band energies (12 atoms, 81 k-points, bands at 11 k-points, spin-polarised): 45 s on 32 vCPUs (AMD EPYC).", "PBEsol+U single point, 2 runs (12 atoms, 10 k-points, spin-polarised): 10 to 11 s each on 4 vCPUs (Intel Xeon).", "PBEsol+U search for the lowest filling of the orbitals (12 atoms, 10 k-points, spin-polarised, light settings): 12 s on 4 vCPUs (Intel Xeon).", "Together these used 65 vCPU-minutes."]}}